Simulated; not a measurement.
{"formula": "C13H8Cu2N3O4", "space_group": "Cc", "property": "relaxed structure and formation energy", "method": {"name": "r²SCAN+rVV10", "program": "dft", "known_error": "On molecular and organic crystals with hydrogen in our tests, none with a Hubbard U, it put 14 formation energies 0.1 eV per atom below their measured enthalpies, and made volumes 5% too small, on average. Its competing phases and elements may have used any of our builds. Put on one zero, their energies agreed within 0.13 meV per atom in nine of ten, but about one magnetic run in fifty ended in another state."}, "notes": ["The hull is built from a list of measured and predicted phases of these elements, in the same method. Most of those were relaxed by a learned potential and then loosely by DFT, which in a few left the potential's cell as it was.", "In our tests the cohesive energies of 22 transition metals missed by 0.4 eV per atom on average, and a compound carries its elements' errors in proportion.", "The formation energy leaves out zero-point energy, which matters with so much hydrogen.", "An organic compound can lie far above the hull and still keep, since its bonds change only over high barriers.", "The groups are judged by their atoms' distances, and leave out bonds to metals.", "A label such as Cu1 counts that element's sites, in the structure's order.", "The formation energy is relative to fcc Cu, graphite, O₂ molecules, N₂ molecules and H₂ molecules.", "Our list of phases has no other structure of this formula, so none was compared.", "r²SCAN binds monovalent Cu in oxides too weakly against divalent Cu and the metal, by about 0.1 eV for each Cu atom in our test against measurement. So it makes Cu₂O unstable against CuO and Cu, though the real one is stable.", "Without a U, the gap in r²SCAN+rVV10 of a compound with moments on an open d shell can be several times too narrow.", "r²SCAN+rVV10 can choose the wrong magnetic order, or give one to a crystal that really has none."], "caution": "Some of these results are doubtful; see the notes after them.", "structure": {"cell": {"a": 4.783, "b": 25.173, "c": 10.656, "beta": 95.97}, "sites": [["Cu", "4a", 0, 0.1131, 0], ["Cu", "4a", 0.0248, 0.131, 0.535], ["C", "4a", 0.046, 0.1895, 0.2112], ["C", "4a", 0.1079, 0.4353, 0.3077], ["C", "4a", 0.1103, 0.4763, 0.7248], ["C", "4a", 0.1331, 0.236, 0.2731], ["C", "4a", 0.1423, 0.3716, 0.0112], ["C", "4a", 0.3355, 0.2675, 0.225], ["C", "4a", 0.351, 0.2034, 0.0601], ["C", "4a", 0.3547, 0.4671, 0.8041], ["C", "4a", 0.4343, 0.3188, 0.2868], ["C", "4a", 0.4485, 0.2501, 0.1169], ["C", "4a", 0.4621, 0.4929, 0.3837], ["C", "4a", 0.4847, 0.026, 0.7279], ["C", "4a", 0.4878, 0.067, 0.1388], ["O", "4a", 0.1093, 0.1536, 0.7368], ["O", "4a", 0.1387, 0.3951, 0.6139], ["O", "4a", 0.2301, 0.0606, 0.0981], ["O", "4a", 0.3297, 0.33, 0.3887], ["N", "4a", 0.1516, 0.174, 0.106], ["N", "4a", 0.3432, 0.4446, 0.3847], ["N", "4a", 0.3976, 0.1276, 0.507], ["H", "4a", 0.016, 0.3961, 0.3109], ["H", "4a", 0.0405, 0.2477, 0.3571], ["H", "4a", 0.1146, 0.2276, 0.579], ["H", "4a", 0.1486, 0.0012, 0.9486], ["H", "4a", 0.2931, 0.035, 0.6684], ["H", "4a", 0.437, 0.1881, 0.9773], ["H", "4a", 0.3853, 0.3357, 0.744], ["H", "4a", 0.4602, 0.4291, 0.8044]], "relaxed_in": "r²SCAN+rVV10", "before_relaxation": {"source": "a measured one from the Crystallography Open Database", "space_group": "Cc", "cell": {"a": 4.858, "b": 25.279, "c": 10.948, "beta": 97.95}, "sites": [["Cu", "4a", 0, 0.1138, 0], ["Cu", "4a", 0.0228, 0.1293, 0.53], ["C", "4a", 0.0522, 0.1904, 0.2093], ["C", "4a", 0.1063, 0.437, 0.3082], ["C", "4a", 0.1138, 0.4759, 0.7236], ["C", "4a", 0.1395, 0.2358, 0.2725], ["C", "4a", 0.1391, 0.3719, 0.0116], ["C", "4a", 0.3346, 0.268, 0.2289], ["C", "4a", 0.3502, 0.2057, 0.0664], ["C", "4a", 0.3565, 0.4679, 0.8017], ["C", "4a", 0.4322, 0.3194, 0.2934], ["C", "4a", 0.4422, 0.2518, 0.1243], ["C", "4a", 0.4624, 0.4926, 0.3822], ["C", "4a", 0.4839, 0.0253, 0.7285], ["C", "4a", 0.4923, 0.0668, 0.1369], ["O", "4a", 0.1068, 0.1536, 0.7496], ["O", "4a", 0.1424, 0.3969, 0.6103], ["O", "4a", 0.2328, 0.0616, 0.0974], ["O", "4a", 0.3258, 0.3298, 0.3908], ["N", "4a", 0.1549, 0.1749, 0.1074], ["N", "4a", 0.34, 0.445, 0.3845], ["N", "4a", 0.4018, 0.1272, 0.51], ["H", "4a", 0.0412, 0.4104, 0.3051], ["H", "4a", 0.0462, 0.2469, 0.3321], ["H", "4a", 0.0592, 0.2294, 0.5981], ["H", "4a", 0.1562, 0.0052, 0.9451], ["H", "4a", 0.2822, 0.0347, 0.6651], ["H", "4a", 0.4202, 0.1931, 0.9931], ["H", "4a", 0.4282, 0.3307, 0.7341], ["H", "4a", 0.4632, 0.4352, 0.8041]]}}, "values": {"formation_energy_eV_per_atom": -0.206, "energy_above_hull_meV_per_atom": 252, "cohesive_energy_eV_per_atom": 5.3, "band_gap_eV": 1.32, "gap_is_direct": false, "least_direct_gap_eV": 1.38, "density_g_per_cm3": 2.07, "volume_Å3_per_atom": 10.63, "magnetic_order": "antiferromagnetic", "kind_of_order_is_decided_in_this_method": false, "net_moment_μB_per_formula_unit": 0.0, "covalent_groups_of_non_metals_per_formula_unit": {"C6H4NO2": 2, "CN": 1}, "dimensions_of_bonding": 3, "is_polar": true, "nearest_neighbours_Å": {"C–H": 1.08, "C–N": 1.17, "C–O": 1.24, "C–C": 1.38, "Cu–C": 1.82, "Cu–O": 1.95}, "neighbours": {"Cu1": "3 O (1 at 1.95, 1 at 1.98 and 1 at 2.22 Å) and 2 N at 1.99 and 2.00 Å [CuO₃N₂ square pyramid]", "Cu2": "1 C at 1.82 Å, 1 N at 1.84 Å (C–Cu–N 162°) and 1 O at 2.22 Å [CuCNO, flat, with angles of 95, 103 and 162°]", "C1, C2, C7 and C11": "1 H at 1.08 Å, 1 N at 1.34 Å and 1 C at 1.38 to 1.39 Å (N–C–C 122°)", "C3 and C6": "3 C at 1.39 to 1.50 Å", "C4, C8, C10 and C12": "1 H at 1.08 Å and 2 C at 1.38 to 1.39 Å (C–C–C 119°)", "C5": "1 N at 1.17 Å and 1 Cu at 1.82 Å (N–C–Cu 174°)", "C9 and C13": "2 O at 1.24 to 1.27 Å (126° apart) and 1 C at 1.50 Å", "O1 and O2": "1 C at 1.24 to 1.25 Å and 1 Cu at 2.22 Å (C–O–Cu 119 to 134°)", "O3 and O4": "1 C at 1.27 Å and 1 Cu at 1.95 to 1.98 Å (C–O–Cu 120 to 125°)", "N1 and N2": "2 C at 1.34 Å (119° apart) and 1 Cu at 1.99 to 2.00 Å", "N3": "1 C at 1.17 Å and 1 Cu at 1.84 Å (C–N–Cu 168°)", "H1, H2, H3, H4, H5, H6, H7 and H8": "1 C at 1.08 Å"}, "lowest_mixture_of_other_formulas": [{"formula": "C", "share_of_atoms": 0.383}, {"formula": "NH4HCO3", "space_group": "Pccn", "share_of_atoms": 0.333, "formation_energy_eV_per_atom": -0.965, "structure_is_from": "the Materials Project"}, {"formula": "NH4CH2O2N", "space_group": "Ibam", "share_of_atoms": 0.183, "formation_energy_eV_per_atom": -0.731, "structure_is_from": "the Materials Project"}, {"formula": "Cu", "share_of_atoms": 0.067}, {"formula": "N2", "space_group": "P4_2/mnm", "share_of_atoms": 0.033, "formation_energy_eV_per_atom": -0.047, "structure_is_from": "the Materials Project"}], "energy_above_that_mixture_meV_per_atom": 252}, "measured": ["Measured at 298 K: a = 4.858 Å, b = 25.279 Å, c = 10.948 Å and β = 97.95° (Journal of Solid State Chemistry, 2017; COD 1560254). The relaxed volume is 4.2% smaller. In the measured cell, the relaxed fractional coordinates put every atom but H within 0.13 Å of its measured place, and every H within 0.40 Å. A measured place of H is often rough, above all where it was found with X-rays, which hardly see H and put it too near the atom that it is bonded to."], "notes_on_the_results": {"notes": ["DFT reaches this structure both by itself and after a learned potential has taken the relaxation's first steps. No distortion of lower symmetry was looked for, except any that an order of spins or orbitals brings, so the crystal may be unstable against one.", "The lowest orders that were compared lie within 1 meV per magnetic atom of each other, so in this method the crystal would order only below about 10 K, if at all, unless other pairs of spins couple more strongly.", "The magnetic order is undecided, since the lowest states are too close to rank with confidence.", "The band gap is indirect, from Γ to the zone-boundary point k = (0.5, 0.5, −0.5). The least direct gap lies at Γ. Here k is in the reciprocal axes of the conventional cell."]}, "run_times": {"relaxation_and_ground_state": ["The learned potential PET-MAD, first guess at the structure, which DFT may not use (60 atoms): 39 s on 4 vCPUs (AMD EPYC).", "r²SCAN+rVV10 single point, 16 runs: from 11 s (60 atoms, 10 k-points, light settings) to 2.0 min (60 atoms, 81 k-points, spin-polarised) on 16 vCPUs (AMD EPYC), summing to 11 min.", "r²SCAN+rVV10 relaxation, 2 runs (60 atoms, spin-polarised, 10 steps): 49 s (10 k-points) and 84 s (20 k-points) on 16 vCPUs (AMD EPYC).", "r²SCAN+rVV10 single point with band energies, 2 runs (60 atoms, 81 k-points, spin-polarised): 2.8 min (bands at 42 k-points) and 3.3 min (bands at 102 k-points) on 16 vCPUs (AMD EPYC).", "Together these used 5.1 vCPU-hours."]}}